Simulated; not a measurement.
{"formula": "Sc5RhAu4", "space_group": "P4/mmm", "property": "orbital make-up of the electronic states", "method": {"name": "r²SCAN, with Löwdin's projections of the states", "program": "our DFT code", "known_error": "In our tests on 61 crystals, our DFT code and VASP agreed within 0.05 eV on a centre and 1 point on a share nine times in ten, but another choice of orbitals often changes a share by 10 to 60% of itself, and typically moves a centre by 0.1 eV, or by 0.3 for an early metal's d and 0.7 for a metal's p."}, "notes": ["Our DFT code projects the states on free atoms' orbitals, made orthogonal by Löwdin's method, and our own script averages over energy, so counts and shares are approximate.", "A shell's centre is the mean energy of the middle 80% of its filled states, over all its element's atoms, and its marks are the means around their 10% and 90% points. Its count includes its share of the bonds, so a formally empty shell has one too.", "Energies are from the Fermi level, and states are counted down to −12 eV, or −17 for Sc 3d. A shell may have gaps between its marks, so its centre is a mean and needn't be a level. Weight in a distant band can pull a mark far out, and the centre too.", "Densities of states are of both spins, and are converged to about 5%, except beside narrow peaks and in dips. Those at the Fermi level are averaged over about 0.1 eV, so beside a steep edge they take in its tail.", "The rest of the states lies in shells that aren't named, such as most elements' outer s, or in no orbital, as between the atoms. Most metals' empty p shells aren't projected on, so their neighbours' counts and shares take in part of that weight.", "The d shell of Sc is wide enough to take in part of the neighbours' states, so its weight in the filled states and at the Fermi level can be too high.", "These states are calculated without spin–orbit coupling, which would split Au 5d."], "structure": {"cell": {"a": 3.326, "c": 17.004}, "sites": [["Sc", "1a", 0, 0, 0], ["Sc", "2g", 0, 0, 0.2041], ["Sc", "2g", 0, 0, 0.4081], ["Rh", "1d", 0.5, 0.5, 0.5], ["Au", "2h", 0.5, 0.5, 0.1008], ["Au", "2h", 0.5, 0.5, 0.3063]], "relaxed_in": "r²SCAN", "starting_structure": "a calculated one from the Alexandria database"}, "values": {"filled_shells": {"Sc 3d": {"electrons_per_atom": 1.8, "centre_eV": -2.5, "lower_mark_eV": -5.7, "upper_mark_eV": -0.3}, "Rh 4d": {"electrons_per_atom": 8.5, "centre_eV": -2.81, "lower_mark_eV": -3.9, "upper_mark_eV": -1.8}, "Au 5d": {"electrons_per_atom": 9.6, "centre_eV": -5.24, "lower_mark_eV": -6.0, "upper_mark_eV": -4.1}}, "states_at_the_fermi_level_per_eV_per_atom": 0.6, "mean_states_per_eV_per_atom_in_ranges_from_the_fermi_level": {"−1.5 to 0 eV": 0.5, "−0.3 to 0 eV": 0.6, "0 to 0.3 eV": 0.66, "0 to 1.5 eV": 1.09}, "shares_at_the_fermi_level_percent": {"Sc 3d": 57, "Rh 4d": 9, "Au 5d": 6, "the rest": 28}, "states_at_the_fermi_level_per_eV_per_atom_of_its_element": {"Sc 3d": 0.68, "Rh 4d": 0.51, "Au 5d": 0.093}}, "ground_state": {"method": "r²SCAN", "program": "our DFT code", "energy_above_hull_meV_per_atom": 17, "magnetic_order": "none"}, "notes_on_the_results": {"notes": ["Within 1.5 eV of the Fermi level the density of states, per eV and atom and averaged over about 0.1 eV, is highest (1.42) at +1.40 eV. Within 1.5 eV of the Fermi level it is lowest (0.27) at the lower end of that range."]}, "run_times": {"this_property": ["Our DFT code, r²SCAN single point with density of states (10 atoms, 363 k-points, 1,600-point k-mesh for the density of states): 20 s on 16 vCPUs (AMD EPYC)."]}}